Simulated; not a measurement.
{"formula": "BiSn4Te2Se", "space_group": "P2/m", "property": "optical response and colour of a metal", "method": {"name": "r²SCAN+rVV10", "program": "dft", "known_error": "In our tests on 21 metals, its reflectance near 633 nm missed the measured one by 4 percentage points in the median, but by 19 to 28 in copper, TiN and AuAl₂, and in an earlier test by 38 in VN."}, "notes": ["The spectrum is that of independent particles, without local fields or spin–orbit coupling. The free electrons' damping isn't calculated, but taken as 0.1 eV. The transitions between bands are smeared by 0.1 eV, and their lifetimes, which would smooth peaks and dips, are left out.", "A reflectance is a flat surface's at normal incidence, and the colour is that of its mirror reflection in daylight. They and ε are means over polarisations. The film is free-standing and has that mean ε, and the sunlight is AM1.5G. The sphere is far smaller than the wavelength, and a value for a range is a mean over photon energy.", "The lowest plasmon is taken as the first energy at which ε₁ rises through zero with an ε₂ under 2, or under 5 if that zero is sharp. The strongest peak of energy loss can lie far higher. Over 8 eV ε₁ often grazes zero, so the plasmon can be many eV wide, and another zero could have counted. Its energy hasn't been tested against measurement."], "structure": {"cell": {"a": 7.596, "b": 4.381, "c": 7.654, "beta": 109.54}, "sites": [["Bi", "1a", 0, 0, 0], ["Sn", "2m", 0.2602, 0, 0.7626], ["Sn", "2n", 0.2514, 0.5, 0.2413], ["Te", "1f", 0, 0.5, 0.5], ["Te", "1g", 0.5, 0, 0.5], ["Se", "1e", 0.5, 0.5, 0]], "relaxed_in": "r²SCAN+rVV10", "starting_structure": "a calculated one from the Alexandria database"}, "values": {"unscreened_plasma_energy_of_free_electrons_eV": 4.43, "polarisation_of_plasmon_and_onset": "none, as they are those of the mean ε", "lowest_plasmon_eV": 14.78, "interband_onset_eV": null, "reflectance_percent": {"450 nm": 74, "550 nm": 73, "633 nm": 75, "650 nm": 75}, "permittivity_at_633_nm": {"ε1": -24, "ε2": 38}, "interband_ε2": {"0.5 eV": 26, "0.75 eV": 17, "1 eV": 34, "1.25 eV": 73, "1.5 eV": 67, "2 eV": 35, "3 eV": 12, "5 eV": 2.6}, "plasmonic_quality_−ε1/ε2_at_633_nm": 0.62, "colour_CIELAB": {"L*": 89, "a*": 2, "b*": 0, "C*": 2}, "sunlight_absorbed_by_an_opaque_piece_percent": 29, "daylight_through_a_10_nm_film_percent": 12, "width_of_hyperbolic_range_eV": 0.0, "absorption_of_a_small_sphere_in_water_um2_per_um3": {"400 to 700 nm": 8.5, "700 to 1350 nm": 1.9}, "mean_interband_ε2_from_800_to_2500_nm": 44}, "ground_state": {"method": "r²SCAN+rVV10", "program": "dft", "energy_above_hull_meV_per_atom": 73, "magnetic_order": "none"}, "notes_on_the_results": {"notes": ["The mean ε₁ first rises through zero at 0.69 eV, but with an ε₂ of 24 that is too damped to count as a plasmon. The lowest zero that is sharp, or has little loss, is the plasmon at 14.78 eV.", "Up to 8 eV, the mean ε₂ of the transitions between bands has local peaks of 75 at 1.4 eV and 5.4 at 6.6 eV. It is already over 1 at 0.3 eV, the lowest energy that is looked at, so no onset is given. A clear window, in which it stays under 1 just above the plasmon, is looked for only where the plasmon lies under 5 eV.", "At 633 nm, depending on the polarisation, the reflectance runs from 72 to 77%, a contrast of 4 points by the unrounded values.", "Between 0.5 and 5 eV, a small sphere of it in water absorbs with its most prominent peak at 4.92 eV, where its cross-section for each volume is 201 μm² per μm³ and ε is −3.2 + 2.3i for the polarisation that absorbs most. The sphere's plasmon needs ε₁ near −3.5 and a small ε₂.", "From 6.03 eV to 6.42 eV, ε₁ is negative for one polarisation and positive for another, and that is the widest of several such stretches. But to count as hyperbolic it has to be larger in size than ε₂ in both, and no such range is 0.05 eV wide. Within that stretch it comes nearest at 6.23 eV, where ε is −0.51 + 3.8i along c and 0.54 + 4.2i perpendicular to the bc plane."]}, "run_times": {"this_property": ["r²SCAN+rVV10 single point with independent-particle optics (8 atoms, 250 k-points, 125 bands, k·p interpolation between the k-points): 43 s on 16 vCPUs (AMD EPYC)."]}}